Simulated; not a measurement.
{"material": "amorphous SiO₂/largely crystalline HfO₂ with an oxide layer of 75% Eu and 25% U", "family": "dipole layers between amorphous silica and largely crystalline hafnia", "design": {"dopant": "Eu", "codopant": "U", "share": 25}, "added_cations_1e14_per_cm2": {"Eu": 5.44, "U": 1.81}, "method": "Learned potentials made this structure. NEP89 quenched the two films, and PET-MAD relaxed them, and then, with every mass set to 25 u, melted the middle of the stack at 5000 K, held it at 3200 K for 4.5 ps, cooled it to 1400 K in 9 ps and then to 100 K, and relaxed it. r²SCAN in VASP at 420 eV (PAW, Γ point, dipole correction) then relaxed it for up to 12 steps, towards 0.12 eV/Å. Atoms tagged 0 stayed where the potentials put them, and those tagged 2 moved as one body. A threshold shift is the vacuum step of a blank, which is the same stack with a layer of HfO₂, less this stack's. The learned potential is poor for open 4f shells, so it melted Y in place of Eu, and only the DFT relaxation tells the two apart. There Eu is trivalent, with its 4f electrons held in the core, so their levels are left out of the gap. Our DFT code has no PAW file of Eu, Gd or Yb with 4f in the core, so VASP calculated these cells. The undoped ones are our DFT code's.", "check_against_measurements": "This method missed its check: for six elements, differences between mean shifts were 0.32 V off, where 0.25 was allowed and predicting no change gives 0.44. That supports a large change's direction, and not its size. The other quantities are unchecked. No measured shift was compared for Eu. No measured shift was compared for U.", "limits": "There is no silicon channel, gate metal or fixed charge, and the layer was put at the interface by hand. The potentials have no explicit long-range electrostatics. PET-MAD's energies favour large dipoles more than r²SCAN's do, so it probably exaggerates differences between layers. The slab's free faces can set its gap. The melt's height is fixed by an assumed volume for each oxide, which the added thickness mostly repeats.", "note": "This is one small glass. Its step scatters from glass to glass by 0.6 to 1.2 V, depending on the layer, so only the mean of many is a prediction. A state's shares are of its weight inside VASP's PAW spheres, and another division would give other shares.", "zero_of_the_shifts": "The blank only adds HfO₂ to HfO₂, which should shift nothing, yet its vacuum step lies 0.26 ± 0.05 V from that of the stack with no layer, for an unknown cause. So the zero of these shifts is unsure by about that much, and those from the blank were mostly more negative than the measured ones.", "threshold_shift_of_all_cells_V": {"mean": -0.337, "standard_error": 0.071, "cells": 123, "mean_from_the_stack_with_no_layer": -0.099}, "r2SCAN": {"vacuum_step_hafnia_less_silica_eV": -1.509, "slab_gap_eV": 1.89, "highest_filled_state_shares": {"O": 0.87, "Si": 0.0, "Hf": 0.03, "U": 0.06, "Eu": 0.04}, "lowest_empty_state_shares": {"O": 0.0, "Si": 0.0, "Hf": 0.0, "U": 0.99, "Eu": 0.0}, "threshold_shift_V": -0.397, "largest_force_left_eV_per_angstrom": 0.231, "dopants": {"Eu": {"effective_coordination_number": 5.9, "oxygen_bond_angstrom": 2.337, "share_of_its_oxygens_on_Si": 0.41, "share_of_its_oxygens_on_Hf": 0.44}, "U": {"effective_coordination_number": 4.16, "oxygen_bond_angstrom": 1.985, "share_of_its_oxygens_on_Si": 0.22, "share_of_its_oxygens_on_Hf": 0.22}}, "Si_O_Si_bridges": 42, "oxygens_on_one_Si": 12, "O_O_bonds": 0}, "structure_from_the_learned_potentials": {"cell_angstrom": [10.5, 10.5, 30.0], "elements": "O O O O O Si O Si O O O O Si O Si O Si O Si O O O O Si O Si Si Si O Si O O O Si O Si Si O Si Si O O Si O O Si O Si O O O O O O O Si Si O O O O Si O O O O O O Si O O Si O Hf O O O O Hf Hf O O Hf O O Hf O O Hf O Hf O O O O O Hf O Hf O O O O O O O Hf O O O Hf Hf Hf O O Hf O Hf Hf O O O Hf Hf Hf O O O O O O Hf Hf Hf O O Hf O O O O O O Hf O U O Eu O U O O O Eu O O Eu Eu O O O Eu O O O Eu O", "tags": "00010111010101100110000000010110111000000010110111001100010111111011110112222121121122112121222212112222122121122112121222111122211211121111121211111111111111111111111", "positions_angstrom": [[1.98, 3.914, 8.137], [7.871, 2.614, 8.255], [5.545, 5.747, 6.759], [5.888, 8.029, 10.857], [4.013, 0.08, 6.178], [1.852, 2.088, 11.452], [3.059, 2.79, 10.657], [0.69, 4.776, 11.895], [9.98, 6.447, 5.377], [7.712, 1.096, 14.772], [4.756, 4.007, 8.526], [7.144, 0.969, 12.036], [0.583, 4.335, 8.866], [7.211, 9.894, 9.805], [3.344, 10.209, 12.261], [0.914, 9.46, 9.116], [7.845, 2.907, 6.64], [0.844, 3.12, 12.178], [1.997, 10.492, 9.662], [8.814, 4.104, 6.118], [8.344, 1.584, 5.804], [6.611, 7.559, 8.436], [1.002, 4.284, 5.723], [5.262, 9.753, 6.795], [1.362, 9.98, 6.602], [8.335, 0.04, 6.326], [10.143, 5.045, 6.217], [4.078, 7.783, 14.104], [5.351, 8.254, 6.171], [6.428, 7.2, 12.172], [1.371, 5.716, 17.121], [2.798, 0.661, 8.43], [1.75, 5.458, 12.864], [8.081, 0.116, 10.99], [2.305, 0.981, 12.673], [9.176, 7.733, 6.015], [5.084, 4.227, 6.957], [10.095, 8.07, 7.312], [2.203, 3.553, 6.549], [0.196, 9.522, 7.668], [6.27, 3.27, 6.389], [4.989, 9.603, 8.382], [5.714, 1.737, 12.048], [9.394, 0.018, 7.582], [8.938, 1.219, 10.225], [4.457, 3.607, 10.123], [2.123, 1.965, 6.244], [7.122, 9.254, 17.401], [8.995, 9.699, 11.904], [5.036, 6.938, 13.034], [6.756, 10.362, 6.666], [8.835, 9.25, 5.398], [1.771, 8.402, 16.457], [4.766, 0.415, 12.267], [10.26, 2.956, 9.039], [2.582, 0.539, 6.831], [6.294, 7.138, 6.888], [2.961, 9.78, 10.749], [7.734, 7.048, 6.208], [5.465, 2.8, 13.244], [8.264, 3.766, 10.614], [8.236, 4.575, 12.02], [4.428, 4.866, 11.093], [5.613, 9.83, 17.451], [1.133, 1.11, 10.427], [10.331, 5.324, 7.82], [5.541, 2.452, 10.584], [0.912, 5.005, 10.293], [8.779, 2.645, 9.57], [8.081, 3.622, 13.31], [3.7, 4.014, 6.14], [6.116, 8.786, 9.395], [0.257, 0.399, 15.193], [1.785, 7.512, 23.095], [5.282, 0.829, 24.623], [0.034, 1.143, 22.797], [5.281, 3.636, 24.561], [7.268, 8.24, 18.733], [8.785, 2.262, 23.09], [8.927, 1.524, 18.746], [2.979, 0.486, 16.081], [1.782, 0.83, 24.618], [3.567, 9.031, 20.382], [10.499, 8.029, 18.778], [5.286, 8.89, 24.569], [5.286, 7.513, 23.1], [7.052, 2.134, 19.168], [1.712, 10.344, 20.717], [3.535, 10.178, 24.195], [1.754, 7.788, 20.865], [0.036, 10.18, 24.193], [8.964, 2.51, 20.835], [3.534, 1.144, 22.803], [8.785, 6.077, 24.62], [5.28, 6.076, 24.623], [7.038, 8.921, 22.618], [1.769, 1.24, 19.285], [0.034, 6.396, 22.801], [3.531, 9.219, 16.918], [0.974, 2.903, 16.374], [1.783, 6.076, 24.616], [3.534, 6.396, 22.8], [1.781, 3.637, 24.556], [7.034, 6.397, 22.808], [5.812, 2.319, 16.481], [3.528, 3.666, 22.606], [0.032, 4.926, 24.185], [5.34, 10.348, 20.263], [0.034, 8.917, 22.615], [8.681, 10.316, 20.328], [10.487, 4.006, 20.535], [3.53, 4.926, 24.187], [5.283, 2.262, 23.094], [1.795, 2.564, 20.982], [2.093, 5.132, 20.118], [7.036, 10.179, 24.199], [5.244, 2.945, 20.948], [1.783, 2.261, 23.087], [10.139, 4.4, 17.129], [1.788, 8.888, 24.564], [8.783, 3.638, 24.559], [0.029, 3.667, 22.602], [7.137, 3.659, 20.503], [1.598, 6.7, 18.852], [10.43, 9.218, 20.438], [3.315, 7.866, 18.679], [7.032, 3.67, 22.608], [7.034, 1.147, 22.809], [8.786, 8.889, 24.572], [9.913, 8.007, 14.921], [0.206, 2.76, 18.942], [7.032, 4.927, 24.192], [6.921, 9.186, 20.566], [3.403, 3.709, 20.508], [8.755, 7.768, 20.931], [8.789, 0.83, 24.62], [8.347, 6.36, 19.316], [10.276, 5.412, 19.078], [5.26, 7.89, 20.994], [4.664, 8.527, 15.382], [3.236, 8.93, 13.235], [3.543, 8.92, 22.613], [8.737, 4.992, 20.881], [8.786, 7.516, 23.1], [7.36, 7.873, 13.307], [1.693, 1.743, 14.98], [8.575, 5.932, 17.351], [3.964, 4.785, 13.184], [6.697, 5.243, 19.446], [7.073, 2.878, 15.093], [2.888, 3.111, 14.435], [9.93, 5.113, 15.278], [7.688, 8.531, 16.087], [8.158, 6.475, 15.278], [7.099, 5.742, 11.878], [8.228, 10.455, 17.597], [8.537, 9.587, 13.955], [10.291, 9.247, 16.809], [3.352, 2.584, 18.892], [8.752, 2.871, 17.155], [6.595, 4.754, 15.227], [1.128, 6.538, 15.042], [0.184, 0.186, 18.596], [9.69, 5.296, 12.215], [3.265, 6.492, 14.603], [5.171, 1.328, 18.413], [3.253, 10.432, 18.682]]}, "structure_after_r2SCAN": {"cell_angstrom": [10.5, 10.5, 30.0], "elements": "O O O O O Si O Si O O O O Si O Si O Si O Si O O O O Si O Si Si Si O Si O O O Si O Si Si O Si Si O O Si O O Si O Si O O O O O O O Si Si O O O O Si O O O O O O Si O O Si O Hf O O O O Hf Hf O O Hf O O Hf O O Hf O Hf O O O O O Hf O Hf O O O O O O O Hf O O O Hf Hf Hf O O Hf O Hf Hf O O O Hf Hf Hf O O O O O O Hf Hf Hf O O Hf O O O O O O Hf O U O Eu O U O O O Eu O O Eu Eu O O O Eu O O O Eu O", "tags": "00010111010101100110000000010110111000000010110111001100010111111011110112222121121122112121222212112222122121122112121222111122211211121111121211111111111111111111111", "positions_angstrom": [[1.98, 3.914, 8.137], [7.871, 2.614, 8.255], [5.545, 5.747, 6.759], [5.819, 8.224, 10.804], [4.013, 0.08, 6.178], [1.838, 2.201, 11.376], [3.063, 2.875, 10.605], [0.729, 4.929, 11.842], [9.98, 6.447, 5.377], [7.629, 1.468, 14.696], [4.756, 4.007, 8.526], [7.074, 0.768, 12.033], [0.583, 4.335, 8.866], [7.282, 9.95, 9.633], [3.237, 10.31, 12.295], [0.914, 9.46, 9.116], [7.845, 2.907, 6.64], [0.862, 3.256, 12.149], [1.962, 10.534, 9.659], [8.814, 4.104, 6.118], [8.344, 1.584, 5.804], [6.611, 7.559, 8.436], [1.002, 4.284, 5.723], [5.262, 9.753, 6.795], [1.362, 9.98, 6.602], [8.335, 0.04, 6.326], [10.143, 5.045, 6.217], [3.989, 7.973, 14.105], [5.351, 8.254, 6.171], [6.372, 7.478, 12.137], [1.165, 6.134, 16.876], [2.798, 0.661, 8.43], [1.779, 5.628, 12.8], [8.091, 0.152, 10.85], [2.245, 1.131, 12.63], [9.176, 7.733, 6.015], [5.084, 4.227, 6.957], [10.095, 8.07, 7.312], [2.203, 3.553, 6.549], [0.196, 9.522, 7.668], [6.27, 3.27, 6.389], [4.989, 9.603, 8.382], [5.708, 1.682, 12.064], [9.394, 0.018, 7.582], [8.798, 1.492, 10.388], [4.515, 3.61, 10.128], [2.123, 1.965, 6.244], [6.891, 9.886, 17.181], [9.109, 9.753, 11.658], [4.987, 7.212, 13.008], [6.756, 10.362, 6.666], [8.835, 9.25, 5.398], [1.557, 8.726, 16.58], [4.688, 0.444, 12.39], [10.26, 2.956, 9.039], [2.582, 0.539, 6.831], [6.294, 7.138, 6.888], [2.922, 9.875, 10.775], [7.734, 7.048, 6.208], [5.513, 2.819, 13.201], [8.259, 4.113, 10.42], [8.252, 4.853, 11.874], [4.585, 4.852, 11.121], [5.356, 10.41, 17.193], [1.102, 1.193, 10.384], [10.331, 5.324, 7.82], [5.536, 2.376, 10.586], [0.958, 5.059, 10.246], [8.742, 2.824, 9.563], [8.066, 3.79, 13.066], [3.7, 4.014, 6.14], [6.14, 8.843, 9.328], [-0.026, 0.842, 14.873], [1.537, 8.34, 22.826], [5.034, 1.657, 24.354], [-0.214, 1.97, 22.528], [5.033, 4.464, 24.292], [7.052, 8.89, 18.515], [8.537, 3.09, 22.821], [8.658, 2.157, 18.574], [2.623, 0.797, 15.763], [1.534, 1.657, 24.349], [3.34, 9.752, 20.148], [10.158, 8.636, 18.586], [5.038, 9.717, 24.3], [5.038, 8.341, 22.831], [6.844, 2.925, 18.912], [1.477, 11.14, 20.504], [3.287, 11.005, 23.926], [1.483, 8.598, 20.578], [-0.212, 11.007, 23.924], [8.714, 3.271, 20.6], [3.286, 1.971, 22.534], [8.537, 6.904, 24.351], [5.032, 6.903, 24.354], [6.79, 9.749, 22.349], [1.525, 1.942, 19.033], [-0.214, 7.223, 22.532], [3.347, 9.712, 16.788], [0.749, 3.301, 16.166], [1.535, 6.903, 24.347], [3.286, 7.224, 22.531], [1.533, 4.464, 24.287], [6.786, 7.225, 22.539], [5.628, 2.837, 16.179], [3.28, 4.493, 22.337], [-0.216, 5.753, 23.916], [5.134, 11.06, 19.989], [-0.214, 9.744, 22.346], [8.44, 11.055, 20.098], [10.24, 4.687, 20.289], [3.282, 5.754, 23.918], [5.035, 3.089, 22.825], [1.52, 3.373, 20.707], [2.09, 5.956, 19.708], [6.788, 11.007, 23.93], [5.014, 3.722, 20.676], [1.535, 3.089, 22.818], [9.951, 4.923, 16.959], [1.54, 9.715, 24.295], [8.535, 4.465, 24.29], [-0.219, 4.495, 22.333], [6.892, 4.448, 20.237], [1.386, 7.415, 18.431], [10.23, 9.932, 20.191], [3.207, 8.508, 18.533], [6.784, 4.498, 22.339], [6.786, 1.974, 22.54], [8.538, 9.716, 24.303], [9.802, 8.418, 14.755], [-0.077, 3.434, 18.682], [6.784, 5.754, 23.923], [6.702, 9.895, 20.309], [3.174, 4.455, 20.227], [8.517, 8.532, 20.703], [8.541, 1.658, 24.351], [8.226, 7.082, 19.093], [10.161, 6.101, 18.877], [5.026, 8.654, 20.761], [4.496, 8.814, 15.358], [3.016, 9.027, 13.251], [3.295, 9.747, 22.344], [8.53, 5.737, 20.619], [8.538, 8.343, 22.832], [7.246, 8.282, 13.212], [1.436, 2.157, 14.738], [8.435, 6.443, 17.177], [4.146, 4.929, 13.272], [6.518, 6.026, 19.18], [7.051, 3.271, 14.914], [2.849, 3.358, 14.402], [9.708, 5.513, 15.071], [7.611, 9.142, 15.942], [7.948, 6.954, 15.097], [7.154, 6.066, 11.869], [7.903, 11.142, 17.45], [8.511, 10.066, 13.718], [10.021, 9.779, 16.612], [3.095, 3.251, 18.654], [8.535, 3.416, 16.866], [6.354, 5.136, 14.76], [0.987, 6.891, 14.754], [-0.054, 0.825, 18.401], [9.736, 5.497, 12.11], [3.237, 6.666, 14.626], [4.95, 2.019, 18.161], [2.979, 11.073, 18.421]]}, "run_times": ["melt and quench of 2 cells with the learned potential PET-MAD, 64 runs (167 atoms): 3,577 to 6,317 s each on 4 vCPUs (AMD EPYC, Intel Xeon).", "r²SCAN relaxation in VASP, 128 runs (167 atoms): 1,064 to 16,756 s each on 16 vCPUs (AMD EPYC, Intel Xeon).", "HSE06 single point in VASP, 4 runs (167 atoms): 1,799 to 2,546 s each on 16 vCPUs (AMD EPYC)."]}